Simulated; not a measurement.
{"formula": "Sr2FeSnO6", "space_group": "P4/mmm", "property": "optical response and colour of a metal", "method": {"name": "r²SCAN+U (U = 2.5 eV on Fe)", "program": "dft", "known_error": "In our tests on 21 metals, its reflectance near 633 nm missed the measured one by 4 percentage points in the median, but by 19 to 28 in copper, TiN and AuAl₂, and in an earlier test by 38 in VN."}, "notes": ["The spectrum is that of independent particles, without local fields or spin–orbit coupling. The free electrons' damping isn't calculated, but taken as 0.1 eV. The transitions between bands are smeared by 0.1 eV, and their lifetimes, which would smooth peaks and dips, are left out.", "A reflectance is a flat surface's at normal incidence, and the colour is that of its mirror reflection in daylight. They and ε are means over polarisations. The film is free-standing and has that mean ε, and the sunlight is AM1.5G. The sphere is far smaller than the wavelength, and a value for a range is a mean over photon energy.", "These are the figures of the magnetic order that is given, and can change much with that order. The plasma energy and colour can be far off if the moments are false.", "The lowest plasmon is taken as the first energy at which ε₁ rises through zero with an ε₂ under 2, or under 5 if that zero is sharp. The strongest peak of energy loss can lie far higher.", "The remaining notes are on the crystal's structure and ground state.", "r²SCAN+U can choose the wrong magnetic order, or give one to a crystal that really has none."], "caution": "The crystal's structure or ground state is in some doubt; see the notes after the results.", "values": {"unscreened_plasma_energy_of_free_electrons_eV": 2.14, "least_unscreened_plasma_energy_over_polarisations_eV": 0.43, "polarisation_of_plasmon_and_onset": "across c", "lowest_plasmon_eV": 1.15, "interband_onset_eV": null, "width_of_clear_window_above_plasmon_eV": 0.05, "reflectance_percent": {"450 nm": 21, "550 nm": 15, "633 nm": 18, "650 nm": 17}, "permittivity_at_633_nm": {"ε1": 4.6, "ε2": 2.9}, "interband_ε2": {"0.5 eV": 0.93, "0.75 eV": 1.1, "1 eV": 0.9, "1.25 eV": 2.1, "1.5 eV": 2.1, "2 eV": 2.9, "3 eV": 5.0, "5 eV": 1.1}, "colour_CIELAB": {"L*": 48, "a*": 7, "b*": -9, "C*": 11}, "sunlight_absorbed_by_an_opaque_piece_percent": 77, "daylight_through_a_10_nm_film_percent": 75, "width_of_hyperbolic_range_eV": 0.71, "absorption_of_a_small_sphere_in_water_um2_per_um3": {"400 to 700 nm": 10, "700 to 1350 nm": 9.4}, "mean_interband_ε2_from_800_to_2500_nm": 1.4}, "structure": {"cell": {"a": 3.98, "c": 7.866}, "sites": [["Sr", "2g", 0, 0, 0.2345], ["Fe", "1c", 0.5, 0.5, 0], ["Sn", "1d", 0.5, 0.5, 0.5], ["O", "2e", 0, 0.5, 0.5], ["O", "2f", 0, 0.5, 0], ["O", "2h", 0.5, 0.5, 0.2382]], "relaxed_in": "r²SCAN+U (U = 2.5 eV on Fe)", "starting_structure": "a calculated one from the Materials Project"}, "ground_state": {"method": "r²SCAN+U", "program": "dft", "energy_above_hull_meV_per_atom": 42, "magnetic_order": "ferromagnetic", "kind_of_order_is_decided_in_this_method": false}, "notes_on_the_results": {"notes": ["The free electrons' plasma energy is 2.14 eV (2.6 across c and 0.4 along c). The plasmon is given for light polarised across c, where the crystal conducts best. With the transitions between bands, the lowest plasmon lies at 1.15 eV, where that polarisation's ε₁ rises through zero and ε₂, with the free electrons' part, is 1.4. By axis, the lowest plasmons are: 1.15 eV across c and 3.83 eV (a zero at 0.13 eV is too damped) along c.", "Up to 8 eV, the mean ε₂ of the transitions between bands has local peaks of 2.9 at 2.0 eV, 5.5 at 3.2 eV and 2.7 at 5.9 eV. For light polarised across c, the ε₂ of the transitions between bands is already over 1 at 0.3 eV, the lowest energy that is looked at, so no onset is given. But it falls under 1 higher up. Counting only energies below 5 eV, it stays there longest from 3.99 eV, and that stretch ends at 5.48 eV. It stays under 1 from the plasmon up to 1.20 eV, which is a clear window of 0.05 eV, less than the transitions are smeared by.", "At 633 nm, by axis, ε is 4.3 + 1.7i across c and 5.1 + 5.3i along c. Depending on the polarisation, it reflects 14% across c and 25% along c, a contrast of 11 points.", "Between 0.5 and 5 eV, a small sphere of it in water absorbs with its most prominent peak at 3.68 eV, where its cross-section for each volume is 42 μm² per μm³ and ε is −1.1 + 5.0i for the polarisation that absorbs most. The sphere's plasmon needs ε₁ near −3.5 and a small ε₂.", "From 0.3 eV, the lowest energy that is looked at, to 1.01 eV the crystal is hyperbolic: ε₁ is negative for one polarisation and positive for another, and in both larger in size than ε₂. The loss matters least at 0.50 eV, where ε is −21 + 6.6i across c and 6.7 + 0.21i along c. Its upper end is set by the negative ε₁, and just beyond it ε is −1.6 + 1.7i across c.", "The remaining notes are on the crystal's structure and ground state.", "The magnetic order is undecided, since the lowest states are too close to rank with confidence.", "The Fe ions lie on a symmetry axis and, by a rough count from the net moment, may have their d level partly filled, and no run started from a Jahn–Teller distortion that alternates from ion to ion. So r²SCAN+U could have missed a gap that needs such a distortion, or an order of the orbitals or charges.", "The crystal comes out as a metal with its U, which suits insulators: a U favours moments, and an order of charges or orbitals that would open a gap can be missed."]}, "run_times": {"this_property": ["r²SCAN+U single point with independent-particle optics (10 atoms, 1,024 k-points, 102 bands, k·p interpolation between the k-points, spin-polarised): 88 s on 16 vCPUs (Intel Xeon)."]}}